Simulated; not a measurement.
{"formula": "Pd3Pt7Cu2", "space_group": "P2/m", "property": "relaxed structure and formation energy", "method": {"name": "r²SCAN", "program": "dft", "known_error": "On alloys and other crystals with few anions or none in our tests, it missed measured formation enthalpies by 0.05 eV per atom and volumes by 1.5% on average. Its competing phases and elements may have used any of our builds. Put on one zero, their energies agreed within 0.13 meV per atom in nine of ten, but about one magnetic run in fifty ended in another state."}, "notes": ["A learned potential took the relaxation's first steps, and DFT finished it. No distortion of lower symmetry was looked for, except any that an order of spins or orbitals brings, so the crystal may be unstable against one.", "The values with spin–orbit coupling rest on a further run, with no atom moved and the spins started along c. All the others leave it out.", "The hull is built from a list of measured and predicted phases of these elements, in the same method. Most of those were relaxed by a learned potential and then loosely by DFT, which in a few left the potential's cell as it was.", "In our tests the cohesive energies of 22 transition metals missed by 0.4 eV per atom on average, and a compound carries its elements' errors in proportion.", "The states at the Fermi level are averaged over about 0.1 eV.", "A label such as Pd1 counts that element's sites, in the structure's order.", "The formation energy is relative to fcc Pd (ferromagnetic in r²SCAN, unlike the real metal; the moments lower that metal by about 10 meV per Pd atom), fcc Pt and fcc Cu.", "Our list of phases has no other structure of this formula, so none was compared."], "caution": "Some of these results are doubtful; see the notes after them.", "structure": {"cell": {"a": 4.985, "b": 2.705, "c": 13.329, "beta": 95.97}, "sites": [["Pd", "1a", 0, 0, 0], ["Pd", "2n", 0.0432, 0.5, 0.661], ["Pt", "1e", 0.5, 0.5, 0], ["Pt", "2m", 0.2492, 0, 0.4935], ["Pt", "2m", 0.273, 0, 0.8295], ["Pt", "2n", 0.2301, 0.5, 0.1726], ["Cu", "2m", 0.4652, 0, 0.3294]], "relaxed_in": "r²SCAN", "before_relaxation": {"source": "a calculated one from the Alexandria database", "space_group": "P2/m", "cell": {"a": 5.023, "b": 2.732, "c": 13.491, "beta": 95.97}, "sites": [["Pd", "1a", 0, 0, 0], ["Pd", "2n", 0.044, 0.5, 0.6612], ["Pt", "1e", 0.5, 0.5, 0], ["Pt", "2m", 0.2489, 0, 0.4929], ["Pt", "2m", 0.2735, 0, 0.8299], ["Pt", "2n", 0.2286, 0.5, 0.1719], ["Cu", "2m", 0.4641, 0, 0.3288]]}}, "values": {"formation_energy_eV_per_atom": -0.009, "energy_above_hull_meV_per_atom": 96, "cohesive_energy_eV_per_atom": 5.0, "band_gap_eV": 0.0, "states_at_fermi_level_per_eV_per_atom": 1.27, "unenhanced_sommerfeld_coefficient_mJ_per_K2_per_mol_of_atoms": 2.98, "density_g_per_cm3": 16.83, "volume_Å3_per_atom": 14.9, "magnetic_order": "antiferromagnetic", "kind_of_order_is_decided_in_this_method": false, "net_moment_μB_per_formula_unit": 0.0, "formation_energy_with_spin_orbit_eV_per_atom": -0.009, "band_gap_with_spin_orbit_eV": 0.0, "states_at_fermi_level_with_spin_orbit_per_eV_per_atom": 1.29, "dimensions_of_bonding": 3, "is_polar": false, "nearest_neighbours_Å": {"Pt–Pt": 2.49, "Pt–Cu": 2.54, "Pd–Pd": 2.71}, "neighbours": {"Pd1": "2 Pd at 2.71 Å and 10 Pt (2 at 2.77, 4 at 2.81 and 4 at 2.84 Å) [cuboctahedron]", "Pd2": "2 Pd at 2.71 Å, 7 Pt at 2.72 to 2.89 Å and 4 Cu (2 at 2.79 and 2 at 2.89 Å)", "Pt1": "8 Pt (2 at 2.71 and 6 at 2.78 Å) and 4 Pd at 2.84 Å [cuboctahedron]", "Pt2": "4 Pt (1 at 2.49, 1 at 2.51 and 2 at 2.71 Å), 2 Cu at 2.54 and 2.63 Å and 4 Pd (2 at 2.75 and 2 at 2.89 Å)", "Pt3": "1 Cu at 2.60 Å, 8 Pt at 2.71 to 2.85 Å and 3 Pd at 2.77 Å [cuboctahedron]", "Pt4": "2 Cu at 2.66 Å, 7 Pt at 2.71 to 2.85 Å and 3 Pd (1 at 2.72 and 2 at 2.81 Å) [cuboctahedron]", "Cu": "5 Pt at 2.54 to 2.66 Å, 2 Cu at 2.71 Å and 4 Pd (2 at 2.79 and 2 at 2.89 Å)"}, "lowest_mixture_of_other_formulas": [{"formula": "Pd2Pt5Cu", "space_group": "I4/mmm", "share_of_atoms": 0.444, "formation_energy_eV_per_atom": -0.095, "structure_is_from": "Alexandria"}, {"formula": "Pt3Cu", "space_group": "Cmmm", "share_of_atoms": 0.333, "formation_energy_eV_per_atom": -0.141, "structure_is_from": "Alexandria"}, {"formula": "Pd5Pt2Cu", "space_group": "Immm", "share_of_atoms": 0.222, "formation_energy_eV_per_atom": -0.067, "structure_is_by_analogy": true}], "energy_above_that_mixture_meV_per_atom": 96}, "notes_on_the_results": {"notes": ["The magnetic order is undecided, since the lowest states are too close to rank with confidence. DFT often gives a metal weak moments that the real one lacks, so this one's may not be real.", "The moments vanish in a run with spin–orbit coupling, so the magnetic order that is given may exist only without it."]}, "run_times": {"relaxation_and_ground_state": ["The learned potential PET-MAD, first guess at the structure, which DFT may not use (12 atoms): 15 s on 4 vCPUs (AMD EPYC).", "r²SCAN single point, 2 runs (12 atoms): 13 s (180 k-points, light settings) and 40 s (56 k-points, spin-polarised) on 4 vCPUs (Intel Xeon).", "r²SCAN single point, 16 runs (spin-polarised): from 14 s (12 atoms, 200 k-points, light settings) to 3.1 min (24 atoms, 98 k-points, light settings) on 16 vCPUs (Intel Xeon), summing to 17 min.", "r²SCAN relaxation, 2 runs (12 atoms, spin-polarised): 72 s (216 k-points, 5 steps) and 74 s (480 k-points, 4 steps) on 16 vCPUs (Intel Xeon).", "r²SCAN single point, 3 runs (spin-polarised, light settings): from 3.0 min (48 atoms, 48 k-points) to 6.1 min (24 atoms, 96 k-points) on 16 vCPUs (Intel Xeon), summing to 15 min.", "r²SCAN single point with band energies (24 atoms, 252 k-points, bands at 179 k-points, spin-polarised): 7.8 min on 16 vCPUs (Intel Xeon).", "r²SCAN single point with density of states (24 atoms, 54 k-points, 432-point k-mesh for the density of states, spin-polarised): 70 s on 16 vCPUs (Intel Xeon).", "r²SCAN+SOC single point with density of states, 2 runs (24 atoms, 54 k-points, 432-point k-mesh for the density of states): 8.2 to 9.5 min each on 16 vCPUs (Intel Xeon).", "r²SCAN+SOC single point with density of states (24 atoms, 54 k-points, 432-point k-mesh for the density of states): 3.4 h on 32 vCPUs (Intel Xeon).", "Together these used 127 vCPU-hours."]}}